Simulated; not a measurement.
{"formula": "Zr2GaC", "space_group": "R-3m", "property": "surface energy and work function", "of": {"face": "(0 0 0 1)", "terminations": ["Zr, with C at 1.27 Å beneath it as cut", "Ga, with Zr at 2.23 Å beneath it as cut"]}, "method": {"name": "r²SCAN on a slab", "program": "dft", "known_error": "In our r²SCAN tests, work functions were 0.2 eV too low on average and up to 0.7 (37 faces of 16 crystals), and five elements' mean surface energies within 21% of measurement; compounds' are untested."}, "notes": ["The surface stress is rough: in our test on one face of a metal, it went from 0.8 to 1.9 N/m with the mesh and the thickness.", "The cut breaks 31.2 Zr–Ga (2.95 Å) bonds per nm², for the two new faces together.", "The slab's two sides differ, so its energy and stress are their means, and any pair of numbers is in the order of the terminations.", "The slab is bare and stoichiometric. A learned potential (PET-OMat) chose its cut and starting positions, from which r²SCAN relaxed it, with its middle held. A reconstruction may have been missed, and no other thickness was tried."], "caution": "The crystal's structure or ground state is in some doubt; see the notes after the results.", "values": {"mean_surface_energy_J_per_m2": 2.01, "work_function_eV": [4.51, 4.45], "mean_tensile_surface_stress_averaged_over_directions_N_per_m": 2.1, "outer_atoms_move_out_from_slab_middle_A": [{"Zr": -0.01}, {"Ga": -0.04}]}, "structure": {"cell": {"a": 3.332, "c": 21.037}, "sites": [["Zr", "6c", 0, 0, 0.2271], ["Ga", "3a", 0, 0, 0], ["C", "3b", 0, 0, 0.5]], "relaxed_in": "r²SCAN", "starting_structure": "a calculated one from the Alexandria database", "slab": {"atoms": 8, "thickness_A": 14.0, "surface_cell": {"a": 3.33, "b": 3.33, "gamma": 120.0}}}, "ground_state": {"method": "r²SCAN", "program": "dft", "energy_above_hull_meV_per_atom": 49, "magnetic_order": "none"}, "notes_on_the_results": {"notes": ["The remaining notes are on the crystal's structure and ground state.", "Another structure of this formula, one built by analogy in space group P6_3/mmc, lies 11 meV per atom below the crystal."]}, "run_times": {"this_property": ["The learned potential PET-OMat, first guess at the structure, which DFT may not use (4 atoms): 8 s on 4 vCPUs (Intel Xeon).", "The learned potential PET-OMat, screening and relaxations of candidate slabs, 3 runs (at most 112 atoms): from 42 s (1 face) to 2.8 min (13 faces) on 16 vCPUs (AMD EPYC), summing to 4.5 min.", "r²SCAN relaxation in a fixed cell, 3 runs (cell with vacuum): from 31 s (24 atoms, 55 k-points, 5 steps) to 69 s (48 atoms, 33 k-points, 7 steps) on 16 vCPUs (AMD EPYC), summing to 2.8 min.", "r²SCAN relaxation in a fixed cell (8 atoms, 121 k-points, cell with vacuum, 4 steps): 14 s on 4 vCPUs (AMD EPYC).", "r²SCAN single point, 4 runs: from 14 s (24 atoms, 119 k-points, cell with vacuum) to 79 s (48 atoms, 68 k-points, cell with vacuum) on 16 vCPUs (AMD EPYC), summing to 3.2 min.", "r²SCAN single point, 4 runs: from 19 s (8 atoms, 289 k-points, cell with vacuum) to 55 s (4 atoms, 3,128 k-points) on 4 vCPUs (AMD EPYC), summing to 2.6 min.", "Together these used 3.0 vCPU-hours.", "These runs were for 4 cuts of its faces together."]}}